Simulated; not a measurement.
{"formula": "MgCdS2", "space_group": "P3m1", "property": "Seebeck coefficient against doping and temperature", "of": {"carriers": "electrons"}, "method": {"name": "Boltzmann equation at a constant relaxation time, on r²SCAN's bands with spin–orbit coupling", "program": "The DFT code and BoltzTraP2 26.3.1", "known_error": "In our only tests with gaps over 1 eV in r²SCAN, on three oxides and TiCoSb, whose gaps reach 2.2 eV, it fell short of all 14 measured coefficients, typically by a third."}, "notes": ["BoltzTraP2 interpolated the bands from 133 k-points that symmetry leaves distinct, and misses further points near the edges by about 1 meV.", "Each mass is that of one parabolic band with as many electrons and the same conductivity or Seebeck coefficient.", "The values without an axis are for grains of all orientations side by side.", "While one sign of carrier conducts, the coefficient depends on how the relaxation time changes with energy, and not on its length. The second set of values has scattering in proportion to the density of states, which in doped crystals missed measurements by more, nearly always falling short, and sometimes had the wrong sign.", "The highest power factor is sought among the dopings of 10¹⁷ to 10²¹ per cm³ that give the coefficient the carriers' own sign, and leave the Fermi level within 0.5 eV of the gap.", "Doping only moves the Fermi level in the static crystal's bands, which is crude at 10²¹ per cm³. Phonon drag and polarons are left out, and whether the crystal can be so doped or so heated isn't calculated.", "The remaining notes are on the crystal's structure and ground state.", "The gap in r²SCAN is typically 20 to 30% too narrow, by our tests."], "caution": "Some of these results are doubtful; see the notes after them.", "structure": {"cell": {"a": 4.093, "c": 6.627}, "sites": [["Mg", "1a", 0, 0, 0], ["Cd", "1b", "1/3", "2/3", 0.4938], ["S", "1a", 0, 0, 0.6296], ["S", "1b", "1/3", "2/3", 0.1094]], "relaxed_in": "r²SCAN", "starting_structure": "a calculated one from the Open Quantum Materials Database"}, "values": {"net_doping_per_cm3": [1e+18, 1e+19, 1e+20, 1e+21], "seebeck_coefficient_microvolt_per_K": {"300 K": [-303, -128, -34, null], "600 K": [-393, -204, -67, null], "900 K": [-448, -255, -97, null]}, "seebeck_coefficient_with_scattering_by_density_of_states_microvolt_per_K": {"300 K": [-253, -90, -16, null], "600 K": [-341, -156, -34, null], "900 K": [-393, -202, -53, null]}, "seebeck_coefficient_by_axis_microvolt_per_K": {"a": {"300 K": [-303, -128, -34, null], "600 K": [-393, -204, -67, null], "900 K": [-448, -255, -97, null]}, "c": {"300 K": [-303, -128, -34, null], "600 K": [-394, -204, -67, null], "900 K": [-448, -255, -97, null]}}, "conductivity_over_relaxation_time_1e18_per_ohm_m_s": {"300 K": [0.12, 1.2, 9.9, null], "600 K": [0.11, 1.1, 9.7, null], "900 K": [0.11, 1.1, 9.5, null]}, "conductivity_over_relaxation_time_by_axis_1e18_per_ohm_m_s": {"a": {"300 K": [0.12, 1.2, 10, null], "600 K": [0.12, 1.1, 9.9, null], "900 K": [0.11, 1.1, 9.6, null]}, "c": {"300 K": [0.12, 1.1, 9.6, null], "600 K": [0.11, 1.1, 9.5, null], "900 K": [0.11, 1.0, 9.2, null]}}, "fermi_level_above_the_conduction_band_bottom_eV": {"300 K": [-0.02, 0.06, 0.31, null], "600 K": [-0.1, 0.03, 0.3, null], "900 K": [-0.21, -0.02, 0.29, null]}, "conductivity_mass_in_electron_masses": {"300 K": [0.23, 0.24, 0.28, null], "600 K": [0.25, 0.25, 0.29, null], "900 K": [0.26, 0.26, 0.3, null]}, "seebeck_mass_in_electron_masses": {"300 K": [0.22, 0.23, 0.24, null], "600 K": [0.23, 0.23, 0.25, null], "900 K": [0.23, 0.24, 0.25, null]}, "highest_power_factor_over_relaxation_time_1e10_W_per_m_K2_s": {"300 K": 1.9, "600 K": 5.3, "900 K": 9.4}, "doping_at_that_power_factor_per_cm3": {"300 K": 9e+18, "600 K": 3e+19, "900 K": 5e+19}, "seebeck_coefficient_at_that_power_factor_microvolt_per_K": {"300 K": -135, "600 K": -134, "900 K": -137}, "gap_of_these_bands_eV": 2.48}, "ground_state": {"method": "r²SCAN", "program": "dft", "energy_above_hull_meV_per_atom": 16, "magnetic_order": "none"}, "notes_on_the_results": {"notes": ["The bands have a gap of 2.48 eV, against a gap of 2.49 eV without spin–orbit coupling.", "Within 0.3 eV of their bottom, the conduction bands have minima at Γ (one valley).", "A null Seebeck coefficient at one doping is where the Fermi level would lie over 0.5 eV beyond the gap, which wasn't calculated."]}, "run_times": {"this_property": ["r²SCAN+SOC single point with band energies, 3 runs (4 atoms, 144 k-points): from 14 s (bands at 54 k-points) to 21 s (bands at 47 k-points) on 4 vCPUs, summing to 49 s.", "BoltzTraP2, band interpolation and Boltzmann transport (4 atoms, 12 bands, 133 irreducible k-points): 6 s on 4 vCPUs (AMD EPYC).", "BoltzTraP2, band interpolation and search for valleys (4 atoms, 12 bands, 133 irreducible k-points): 3 s on 4 vCPUs (AMD EPYC).", "Together these used 3.9 vCPU-minutes."]}}